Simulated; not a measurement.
{"formula": "MgAl2(PO4)2(OH)2·8H2O", "space_group": "P-1", "property": "Bader charges", "method": {"name": "r²SCAN, with Bader's analysis of the density", "program": "our DFT code", "known_error": "In our tests on over 100 crystals, our DFT code's and VASP's mean charges of an element differed by 0.01 e in the median, and by about 0.3 e at most, in perchlorates, where our DFT code's match a calculation with all the electrons."}, "notes": ["Sites are numbered by element in the order of the structure's list, and are given only where an element's atoms differ by 0.05 e or more.", "A Bader charge is not an oxidation state: in a salt it's usually smaller, and in an alloy it also counts how the atoms share the space.", "Our own script averages the atoms' charges, and gives any maximum of the density on a bond between two like atoms of a non-metal or metalloid to those atoms.", "The remaining notes are on the crystal's structure and ground state.", "The gap in r²SCAN is typically 20 to 30% too narrow, by our tests."], "values": {"mean_charges_e": {"Mg": 1.78, "Al": 2.61, "H": 0.63, "P": 3.89, "O": -1.45}, "charges_of_unlike_sites_e": {"O1": -1.23, "O2": -1.58, "O3": -1.62, "O4": -1.61, "O5": -1.27, "O6": -1.61, "O7": -1.32, "O8": -1.49, "O9": -1.35}, "mean_basin_volumes_Å3": {"Mg": 4.6, "Al": 3.2, "H": 1.8, "P": 2.8, "O": 15.6}}, "structure": {"cell": {"a": 5.228, "b": 6.937, "c": 10.152, "alpha": 97.16, "beta": 101.46, "gamma": 110.82}, "sites": [["Mg", "1a", 0, 0, 0], ["Al", "1f", 0.5, 0, 0.5], ["Al", "1h", 0.5, 0.5, 0.5], ["H", "2i", 0.0949, 0.5768, 0.2648], ["H", "2i", 0.0795, 0.6538, 0.8177], ["H", "2i", 0.1679, 0.672, 0.5128], ["H", "2i", 0.1839, 0.393, 0.948], ["H", "2i", 0.3092, 0.9416, 0.2033], ["H", "2i", 0.3294, 0.4077, 0.1], ["H", "2i", 0.312, 0.4963, 0.7225], ["H", "2i", 0.392, 0.3049, 0.6753], ["H", "2i", 0.4653, 0.0056, 0.8796], ["P", "2i", 0.0141, 0.925, 0.6673], ["O", "2i", 0.0785, 0.5101, 0.8051], ["O", "2i", 0.0887, 0.9086, 0.8185], ["O", "2i", 0.1278, 0.2971, 0.4264], ["O", "2i", 0.1833, 0.9545, 0.351], ["O", "2i", 0.2529, 0.3149, 0.0101], ["O", "2i", 0.2918, 0.0462, 0.6295], ["O", "2i", 0.3303, 0.9446, 0.1098], ["O", "2i", 0.3552, 0.7087, 0.4967], ["O", "2i", 0.4568, 0.4612, 0.6854]], "relaxed_in": "r²SCAN", "starting_structure": "a measured one from the Crystallography Open Database"}, "ground_state": {"method": "r²SCAN", "program": "our DFT code", "energy_above_hull_meV_per_atom": 0, "magnetic_order": "none"}, "run_times": {"this_property": ["Our DFT code, r²SCAN single point with Bader charges (41 atoms, 126 k-points): 21 s on 16 vCPUs (AMD EPYC)."]}}